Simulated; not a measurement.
{"formula": "ScSiTe3", "space_group": "P-31m", "property": "self-trapping of a carrier as a small polaron", "of": {"carrier": "electron"}, "method": {"name": "r²SCAN+rVV10 supercell at one k-point, searched from several distortions in PBEsol, with the carrier's self-interaction avoided by taking its energy from an orbital of the distorted, neutral cell and its forces from a run with a twentieth of it", "program": "VASP 6.6.1, with our DFT code for the permittivities", "known_error": "In 34 cases in oxides and halides, of which only three were free holes, it agreed with measurement on whether a carrier traps itself."}, "notes": ["A starting distortion around a single atom was calculated for Sc and Si, and for no other element.", "The values leave out spin–orbit coupling.", "The remaining notes are on the crystal's structure and ground state.", "Without spin–orbit coupling, a narrow gap in r²SCAN+rVV10 of a compound of Sb, Te, Hg or Tl can be too wide as well as too narrow.", "With spin–orbit coupling a gap in r²SCAN+rVV10 is usually too narrow, so it needn't be nearer the real one than the gap without."], "structure": {"cell": {"a": 7.023, "c": 7.161}, "sites": [["Sc", "2c", "1/3", "2/3", 0], ["Si", "2e", 0, 0, 0.1596], ["Te", "6k", 0.3433, 0, 0.2591]], "relaxed_in": "r²SCAN+rVV10", "starting_structure": "a guess, made by putting other elements into another crystal's structure, and relaxing or resizing it with learned potentials"}, "values": {"trapping_energy_eV": 0.0}, "ground_state": {"method": "r²SCAN+rVV10", "program": "our DFT code", "energy_above_hull_meV_per_atom": 0, "magnetic_order": "none"}, "notes_on_the_results": {"notes": ["The supercell has 50 atoms, and its images lie 10.0 Å apart. In that cell, at one mean-value k-point, away from Γ, VASP relaxed three starting distortions with PBEsol, in which none bound the electron, and then the likeliest of them with r²SCAN+rVV10. In r²SCAN+rVV10, at that k-point, the undistorted cell's lowest empty orbital is 67% on Sc, 17% on Te and 16% on Si, counting only what lies within spheres about the atoms, which would miss much of it if it is s-like.", "No self-trapped electron was found. From the likeliest starting structure it spread too far to count as localised in both functionals, even when the forces that it exerts on the atoms were artificially increased. So the trapping energy is given as 0. A large polaron, wider than the cell, isn't ruled out."]}, "run_times": {"this_property": ["Our DFT code, r²SCAN single point, 2 runs (10 atoms): 10 s (150 k-points) and 14 s (4×4×4 k-mesh) on 4 vCPUs.", "Our DFT code, r²SCAN single point with band energies (10 atoms, 81 k-points, bands at 66 k-points): 8 s on 16 vCPUs (AMD EPYC).", "Our DFT code, r²SCAN single point with band energies, 3 runs (10 atoms, 81 k-points): from 14 s (bands at 12 k-points) to 22 s (bands at 35 k-points) on 4 vCPUs, summing to 51 s.", "Our DFT code, r²SCAN DFPT Γ-point phonons, permittivity and Born charges with their ground state (10 atoms, 81 k-points, further k-points of its own for the field's response): 59 s on 16 vCPUs (AMD EPYC)."]}}